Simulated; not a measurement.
{"formula": "Ba", "space_group": "Im-3m", "property": "surface energy and work function", "of": {"face": "(1 0 0)", "termination": "half a plane of Ba, with Ba at 2.53 Å beneath it as cut"}, "method": {"name": "r²SCAN on a slab", "program": "dft", "known_error": "In our r²SCAN tests, work functions were 0.2 eV too low on average and up to 0.7 (37 faces of 16 crystals), and five elements' mean surface energies within 21% of measurement; compounds' are untested."}, "notes": ["The surface stress is rough: in our test on one face of a metal, it went from 0.8 to 1.9 N/m with the mesh and the thickness.", "The cut leaves half of one plane on each side, and a face that ends in a whole plane can have very different values. The measurements needn't be of this ending.", "The cut breaks 27.3 Ba–Ba (4.39 to 5.07 Å) bonds per nm², for the two new faces together.", "The slab is bare and stoichiometric. A learned potential (PET-OMat) chose its cut and starting positions, from which r²SCAN relaxed it. A reconstruction may have been missed, and no other thickness was tried."], "structure": {"cell": {"a": 5.067}, "sites": [["Ba", "2a", 0, 0, 0]], "relaxed_in": "r²SCAN", "starting_structure": "a measured one from the Crystallography Open Database", "slab": {"atoms": 12, "thickness_A": 15.2, "surface_cell": {"a": 5.07, "b": 10.13, "gamma": 90.0}}}, "values": {"surface_energy_J_per_m2": 0.44, "work_function_eV": 2.33, "tensile_surface_stress_averaged_over_directions_N_per_m": 0.2, "outer_atoms_move_out_from_slab_middle_A": {"Ba": 0.0}}, "measured": ["The measured work function is 2.52 eV, at room temperature, by Fowler's photoelectric method, on a distilled film (Jamison and Cashman, Physical Review, 1936).", "A measured value depends on the face, and on how clean and flat the surface was.", "Measured on Ba (bcc, Im-3m): work function 2.5 eV (photoelectric).", "Measured on Ba (Im-3m): work function 2.51 eV (average of reported values)."], "ground_state": {"method": "r²SCAN", "program": "dft", "energy_above_hull_meV_per_atom": 0, "magnetic_order": "none"}, "notes_on_the_results": {"notes": ["Another cut of this face gives 0.34 J/m²."]}, "run_times": {"this_property": ["The learned potential PET-OMat, first guess at the structure, which DFT may not use (1 atom): 9 s on 4 vCPUs (AMD EPYC).", "The learned potential PET-OMat, screening and relaxations of candidate slabs, 3 runs (at most 112 atoms): from 16 s (1 face) to 26 s (7 faces) on 16 vCPUs (AMD EPYC), summing to 59 s.", "r²SCAN relaxation in a fixed cell, 2 runs (cell with vacuum): 12 s (4 atoms, 81 k-points, 3 steps) and 21 s (6 atoms, 64 k-points, 4 steps) on 4 vCPUs (AMD EPYC).", "r²SCAN relaxation in a fixed cell, 3 runs (cell with vacuum): from 15 s (8 atoms, 54 k-points, 5 steps) to 23 s (16 atoms, 27 k-points, 4 steps) on 16 vCPUs (AMD EPYC), summing to 59 s.", "r²SCAN single point, 7 runs: from 11 s (1 atom, 3,211 k-points) to 42 s (2 atoms, 1,716 k-points) on 4 vCPUs (AMD EPYC), summing to 2.5 min.", "r²SCAN single point, 3 runs (cell with vacuum): from 13 s (8 atoms, 104 k-points) to 26 s (16 atoms, 52 k-points) on 16 vCPUs (AMD EPYC), summing to 54 s.", "Together these used 58 vCPU-minutes.", "These runs were for 5 cuts of its faces together."]}}